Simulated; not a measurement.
{"formula": "BaNb2O6", "space_group": "C222_1", "property": "vacancy", "of": {"defect": "Ba vacancy", "charge": 0}, "method": {"name": "r²SCAN supercell, relaxed in a fixed cell", "program": "dft", "known_error": "In 25 pure metals the vacancy's energy was 0.3 eV from the measured one on average and up to 1.1 eV off, and five vacancies other than O's in compounds with a gap were 0.2 to 1.1 eV too low; no alloy or metallic compound was checked, and of magnetic compounds only two oxides, whose O vacancies were 0.3 and 0.9 eV too high."}, "notes": ["Only the neutral defect was calculated, though in a crystal with a gap a charged one may cost less.", "An element's sites are numbered in the order in which the structure lists them.", "The remaining notes are on the crystal's structure and ground state.", "A real form can lie above another if it is made at high pressure or temperature. DFT can also misrank two forms, as r²SCAN puts rutile above anatase, and hcp Co above bcc.", "In a wide-gap oxide of Ti, V, Nb, Ta, Mo or W, the gap in r²SCAN is typically 0 to 15% below the measured edge of absorption, by our tests."], "structure": {"cell": {"a": 7.821, "b": 12.28, "c": 10.34}, "sites": [["Ba", "4b", 0, 0.0735, 0.25], ["Ba", "4b", 0, 0.6304, 0.25], ["Nb", "8c", 0.2284, 0.3617, 0.0722], ["Nb", "8c", 0.2318, 0.1431, 0.9228], ["O", "4a", 0.1979, 0, 0], ["O", "4a", 0.8089, 0, 0], ["O", "8c", -0.0003, 0.3799, 0.4649], ["O", "8c", -0.0021, 0.1589, 0.6146], ["O", "8c", 0.2197, 0.201, 0.3914], ["O", "8c", 0.2147, 0.4189, 0.25], ["O", "8c", 0.2191, 0.2035, 0.1078]], "relaxed_in": "r²SCAN", "starting_structure": "a measured one from the Crystallography Open Database"}, "values": {"formation_energy_with_its_atom_put_in_its_element_eV": null, "element_as": null, "change_of_net_moment_muB": null}, "ground_state": {"method": "r²SCAN", "program": "dft", "energy_above_hull_meV_per_atom": 7, "magnetic_order": "none"}, "notes_on_the_results": {"notes": ["Its energy isn't settled. The crystal itself has a lower form, into which the defect lets it relax. With the atom put back, the supercell of 108 atoms relaxes to 5 meV per atom under the crystal, or 0.52 eV in all. There Nb has moved furthest, by 0.36 Å, and to within 0.1 Å the space group is C2/c. In a supercell of 108 atoms that repeats every 10.3 Å, the calculation gave 9.65 eV for the vacancy on Ba2, against bcc Ba (space group Im-3m). The vacancy is set against the supercell relaxed without it, which lies 0.52 eV under the undistorted crystal. A lone vacancy's energy in this crystal may be very different, so nothing here counts as a value. A learned potential (PET-OMat) gave DFT its first guess. Eight further starting structures for DFT had a new bond between two of the vacancy's anions. One of those gave the lowest form. Its lead over the other forms may include the crystal's own gain.", "The remaining notes are on the crystal's structure and ground state.", "The crystal lies 7 meV per atom above another structure of this formula, a measured one (COD 1534920) in space group P2_1/c."]}, "run_times": {"this_property": ["The learned potential PET-OMat, relaxations of a supercell with a vacancy (107 atoms, 2 defect positions): 3.7 min on 16 vCPUs (AMD EPYC).", "r²SCAN relaxation in a fixed cell, 17 runs (6 k-points): from 61 s (107 atoms, 6 steps) to 7.3 min (107 atoms, spin-polarised, 21 steps) on 16 vCPUs, summing to 47 min.", "r²SCAN single point, 35 runs: from 18 s (36 atoms, 48 k-points) to 2.5 min (107 atoms, 6 k-points, spin-polarised) on 16 vCPUs (AMD EPYC), summing to 45 min.", "r²SCAN single point (36 atoms, 18 k-points): 31 s on 4 vCPUs (AMD EPYC).", "Together these used 26 vCPU-hours.", "Its runs, timed or not, include those on the perfect crystal, but not any shared ones behind its element's energy."]}}